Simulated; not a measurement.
{"reaction": "Ir(Me-amd)(chd) + NH3 → Ir(NH2)(chd) + HMe-amd", "what": "Exchange of Me-amd in (1,3-cyclohexadiene)(N,N'-dimethylacetamidinato)iridium with NH3, in the gas", "ligands": {"Me-amd": "N,N'-dimethylacetamidinato", "chd": "1,3-cyclohexadiene", "NH2": "amido"}, "about": "Each species is calculated as one uncharged molecule in vacuum, in its lowest form found, whatever its form in a real solid, liquid or vapour. Molecules are chosen to fill series, and some have never been made.", "series": ["Exchange of X in Ir(chd)X with NH3, in the gas"], "method": {"program": "The DFT code, in Gaussian basis sets, with all electrons and scalar relativity (X2C).", "structures": "Shapes, conformers and spins were searched with the learned potential OrbMol-v2. The lowest few of each spin were then relaxed in PBE0-D3(BJ), which also gave the harmonic vibrations. That used x2c-TZVPPall on C and H, and the energies' basis on other atoms.", "energies": "Single points on those structures, each with a search for lower electronic states, in x2c-TZVPPall (quadruple zeta from K on) with added diffuse functions, and with no counterpoise correction. Open shells are unrestricted, and so is a singlet where that lowers it. Each species has the spin that is lowest in ωB97M-V, which is the main method. ωB97M(2) is a double hybrid. Its second-order term can fail badly for a partly filled d shell, above all in the first row.", "CCSD(T)": "On restricted Hartree–Fock orbitals, in x2c-TZVPPall, plus MP2's change on going to x2c-QZVPPall with added diffuse functions. Hf to Hg instead have cc-pwCVTZ-PP and cc-pwCVQZ-PP, with core potentials. The valence is correlated, with any shells just under it, and the rest is frozen. It isn't extrapolated to a complete basis.", "thermal_terms": "An ideal gas at 1 bar, of rigid rotors with PBE0-D3(BJ)'s unscaled harmonic vibrations. The entropy of modes under about 100 cm⁻¹ is damped by Grimme's formula. Only one conformer counts, so entropies and free energies of floppy molecules are rough. All the methods share these terms, and the spin–orbit shift.", "charges_and_bond_orders": "Intrinsic charges and spin populations come from the DFT code's own form of intrinsic atomic orbitals, and bond orders are Wiberg–Mayer indices in similar orbitals.", "spin_orbit_coupling": "Its shift is that of self-consistent two-component PBE0, in a triple-zeta basis with spin–orbit core potentials on heavy atoms. A light degenerate radical has its first-order lowering instead, and a free F, Cl or Br atom has its hydride's shift plus that lowering (an atom's from the DFT code's built-in PBE atom)."}, "check_against_measurements": "This reaction counts as unchecked, as the check had too few cases like it. On 30 measured exchange enthalpies (nearly all the mean, per ligand, of replacing all of a centre's halides, methyls or hydrides with HF or water), ωB97M-V is off by a mean of 5 kJ/mol (11%), and passes the marks that were set beforehand.", "check_of_the_search": "Of 139 random reactions that were searched again, with 2.5 times the effort and other random starts, 0 of 263 species and 2 of 32 saddles came out over 4 kJ/mol lower. The largest fall in a barrier was 41 kJ/mol (13%). The reaction enthalpies moved by a mean of 0.1 kJ/mol (0.04%). That leaves out 1 whose repeat hadn't ended.", "products_less_reactants": {"enthalpy_at_298_K_kJ_per_mol": {"ωB97M-V": 86.2, "PBE0-D3(BJ)": 81.9, "r²SCAN-D4": 77.8, "ωB97M(2)": 96.1, "CCSD(T)": 90.6}, "agreement": "The 5 values agree on its sign. They span 18 kJ/mol, or 21% of ωB97M-V's.", "its_parts_kJ_per_mol": {"ωB97M-V electronic energy": 85.5, "spin–orbit shift": -0.3, "PBE0-D3(BJ) zero-point energy": 5.6, "heating to 298 K": -4.6}, "PBE0-D3(BJ)_entropy_at_298_K_J_per_mol_K": 33, "ωB97M-V_Gibbs_energy_at_1_bar_kJ_per_mol": {"298 K": 76, "500 K": 66, "700 K": 56}, "D3(BJ)_dispersion's_part_of_PBE0's_value_kJ_per_mol": 12.7}, "barrier": {"path": "One step, in the reactant's spin, in which one molecule of the co-reactant binds to the centre, and passes a hydrogen to the leaving ligand's donor atom. No other mechanism was searched, and one may be faster. Any complex of the two reactants isn't calculated here. Where a Lewis acid meets a base such as NH3 or H2O, the barrier from their complex can be higher by 100 kJ/mol or more.", "search": "It's the lowest found in 24 tries with the learned potential OrbMol-v2, refined in PBE0-D3(BJ). Only the potential's own saddle, which lies close by, was followed downhill to both sides.", "check_against_measurements": "This kind of step is unchecked, as the check had no such case. A check on 9 measured activation energies (of β-hydride elimination from alkyls of B, Al and Ga, and of the decay of SiH4, Si2H6 and GeH4) missed its marks, as only 5 gave a saddle in PBE0. With ωB97M-V added for such saddles, 9 of the same cases give one, and ωB97M-V is off by a mean of 10 kJ/mol (6.3%), and most on Si2H6, whose saddle lies under its products. Its changes between like molecules are 83% off, and too few are clear for a verdict.", "notes": ["The saddle lies below the separate reactants, which first bind to each other.", "In enthalpy the saddle lies below the separate products, so parting those takes more than this barrier."], "from_the_separate_reactants_to_the_saddle_without_tunnelling": {"enthalpy_at_298_K_kJ_per_mol": {"ωB97M-V": -9.6, "PBE0-D3(BJ)": -20.4, "r²SCAN-D4": -23.0, "ωB97M(2)": -8.3, "CCSD(T)": -8.3}, "agreement": "The 5 values agree on its sign. They span 15 kJ/mol, or 152% of ωB97M-V's.", "its_parts_kJ_per_mol": {"ωB97M-V electronic energy": -4.0, "spin–orbit shift": -0.9, "PBE0-D3(BJ) zero-point energy": 2.6, "heating to 298 K": -7.4}, "PBE0-D3(BJ)_entropy_at_298_K_J_per_mol_K": -174, "ωB97M-V_Gibbs_energy_at_1_bar_kJ_per_mol": {"298 K": 42, "500 K": 76, "700 K": 108}, "D3(BJ)_dispersion's_part_of_PBE0's_value_kJ_per_mol": -12.1}, "saddle_in_PBE0-D3(BJ)": {"imaginary_wavenumber_cm⁻¹": 955, "breaking": [{"bond": "N–H", "length_Å": 1.268, "order": 0.45}, {"bond": "Ir–N", "length_Å": 3.341, "order": 0.0}], "forming": [{"bond": "N–H", "length_Å": 1.268, "order": 0.43}, {"bond": "Ir–N", "length_Å": 2.073, "order": 0.51}], "moving_hydrogen's_intrinsic_charge_e": 0.29, "centre's_intrinsic_charge_e": 0.61, "atoms_Å": "Ir 0.000 0.000 0.000; C -3.024 -3.406 1.316; N -1.960 -2.469 1.106; C -0.689 -2.795 1.124; C -0.282 -4.214 1.416; N 0.251 -1.879 0.885; C 1.628 -2.303 1.052; H -2.972 -3.909 2.289; H -3.969 -2.861 1.289; H -3.081 -4.182 0.542; H 0.518 -4.541 0.753; H 0.089 -4.302 2.441; H -1.122 -4.893 1.307; H 1.775 -2.876 1.972; H 2.263 -1.424 1.121; H 1.994 -2.912 0.216; C 1.252 0.043 -2.706; C 0.072 1.017 -2.798; C -0.309 1.524 -1.428; C 0.670 1.902 -0.476; C 1.786 0.987 -0.393; C 1.715 -0.114 -1.278; H 0.964 -0.940 -3.088; H 2.089 0.380 -3.328; H -0.795 0.524 -3.243; H 0.312 1.865 -3.451; H -1.252 2.067 -1.383; H 0.552 2.714 0.230; H 2.529 1.083 0.389; H 2.440 -0.906 -1.119; N -1.957 0.001 0.684; H -2.151 -1.242 0.847; H -1.996 0.400 1.617; H -2.579 0.544 0.100"}}, "rates": {"method": "Transition-state theory for this one path, with no tunnelling or recrossing, for a free precursor molecule in 100 Pa of the co-reactant. It's capped where the step or its reverse would outrun the collisions of hard spheres 5 Å across. Where the two bind by over about 90 kJ/mol, most of the precursor can be held as their complex, and reacts more slowly than this. It's the forward rate alone, in the high-pressure limit, so a small molecule at a reactor's pressure can be far slower, and a surface far faster. The rates aren't checked against measurements, and an error of 10 kJ/mol changes one 8-fold at 300 °C. The methods share their entropies, whose error can be tenfold too, and isn't in the spread.", "200 °C": {"log10_of_the_rate_per_s": {"ωB97M-V": -0.8, "PBE0-D3(BJ)": -0.3, "r²SCAN-D4": 0.1, "ωB97M(2)": -1.9, "CCSD(T)": -1.3}, "spread_across_methods_in_powers_of_ten": 2.0, "in_ωB97M-V": {"set_by": "the products' parting", "ΔH_kJ_per_mol": 86, "log10_of_the_prefactor_of_exp(−ΔH/RT)_per_s": 8.6}}, "300 °C": {"log10_of_the_rate_per_s": {"ωB97M-V": 0.9, "PBE0-D3(BJ)": 1.3, "r²SCAN-D4": 1.7, "ωB97M(2)": 0.0, "CCSD(T)": 0.5}, "spread_across_methods_in_powers_of_ten": 1.7, "in_ωB97M-V": {"set_by": "the products' parting", "ΔH_kJ_per_mol": 85, "log10_of_the_prefactor_of_exp(−ΔH/RT)_per_s": 8.7}}, "400 °C": {"log10_of_the_rate_per_s": {"ωB97M-V": 2.1, "PBE0-D3(BJ)": 2.5, "r²SCAN-D4": 2.8, "ωB97M(2)": 1.4, "CCSD(T)": 1.8}, "spread_across_methods_in_powers_of_ten": 1.4, "in_ωB97M-V": {"set_by": "the saddle", "ΔH_kJ_per_mol": -9, "log10_of_the_prefactor_of_exp(−ΔH/RT)_per_s": 1.4}}}, "species": [{"species": "Ir(Me-amd)(chd)", "name": "(1,3-cyclohexadiene)(N,N'-dimethylacetamidinato)iridium", "formula": "C10H17IrN2", "spin": "singlet", "spins_tried": ["singlet", "triplet"], "starts_relaxed": {"by the learned potential": 54, "by DFT, until clearly higher": 5}, "in_PBE0-D3(BJ)": {"bonds_to_the_centre": [{"ligand": "Me-amd", "count": 1, "binds": "by 2 of its 2 possible donor atoms", "distances_Å": {"Ir–N": [2.067, 2.068]}, "sum_of_those_bonds'_orders": 0.88, "ligand's_intrinsic_charge_e": -0.32}, {"ligand": "chd", "count": 1, "binds": "by 4 of its 4 possible donor atoms", "distances_Å": {"Ir–C": [2.077, 2.078, 2.116, 2.117]}, "sum_of_those_bonds'_orders": 2.15, "ligand's_intrinsic_charge_e": -0.28}], "angles_degrees": {"N–Ir–N": [63], "N–Ir–chd": [148]}, "centre's_charge_e": {"intrinsic": 0.6, "Bader": 0.66}, "dipole_moment_D": 2.39, "highest_filled_level_eV": -5.16, "orbital_gap_eV": 4.41, "zero_point_energy_kJ_per_mol": 673.4, "entropy_at_298_K_J_per_mol_K": 510, "strongest_harmonic_infrared_bands_[cm⁻¹,km/mol]": [[1429, 105], [1570, 125], [1581, 168], [2993, 202], [3034, 102]], "atoms_Å": "Ir 0.000 0.000 0.000; C -1.451 0.203 2.901; N -0.625 -0.439 1.922; C -0.668 -1.735 1.644; C -1.461 -2.756 2.385; N 0.063 -1.988 0.564; C 0.049 -3.245 -0.122; H -1.437 -0.322 3.861; H -1.070 1.209 3.076; H -2.496 0.299 2.580; H -2.384 -2.973 1.841; H -0.902 -3.688 2.467; H -1.725 -2.410 3.381; H 0.184 -4.089 0.563; H 0.872 -3.268 -0.835; H -0.880 -3.413 -0.684; C -1.249 0.651 -2.611; C -1.742 1.742 -1.652; C -0.795 1.899 -0.485; C 0.610 1.872 -0.664; C 1.073 0.845 -1.565; C 0.042 0.044 -2.116; H -1.996 -0.141 -2.702; H -1.103 1.052 -3.621; H -2.732 1.490 -1.266; H -1.850 2.702 -2.170; H -1.161 2.520 0.328; H 1.305 2.449 -0.069; H 2.128 0.624 -1.667; H 0.362 -0.855 -2.636"}}, {"species": "NH3", "name": "ammonia", "formula": "H3N", "smiles": "N", "spin": "singlet"}, {"species": "Ir(NH2)(chd)", "name": "amido(1,3-cyclohexadiene)iridium", "formula": "C6H10IrN", "spin": "singlet", "spins_tried": ["singlet", "triplet"], "starts_relaxed": {"by the learned potential": 54, "by DFT, until clearly higher": 4}, "in_PBE0-D3(BJ)": {"bonds_to_the_centre": [{"ligand": "NH2", "count": 1, "distances_Å": {"Ir–N": 1.886}, "bond_order": 0.9, "relaxed_force_constant_N_per_m": 405, "ligand's_intrinsic_charge_e": -0.34}, {"ligand": "chd", "count": 1, "binds": "by 4 of its 4 possible donor atoms", "distances_Å": {"Ir–C": [2.076, 2.076, 2.124, 2.124]}, "sum_of_those_bonds'_orders": 2.24, "ligand's_intrinsic_charge_e": -0.18}], "angles_degrees": {"N–Ir–chd": [166]}, "centre's_charge_e": {"intrinsic": 0.52, "Bader": 0.54}, "dipole_moment_D": 0.24, "highest_filled_level_eV": -5.8, "orbital_gap_eV": 5.02, "zero_point_energy_kJ_per_mol": 397.0, "entropy_at_298_K_J_per_mol_K": 375, "strongest_harmonic_infrared_bands_[cm⁻¹,km/mol]": [[411, 64], [655, 48], [724, 49], [1044, 26], [3040, 69]], "atoms_Å": "Ir 0.000 0.000 0.000; N 0.317 0.953 -1.597; H 1.136 0.714 -2.142; H -0.199 1.696 -2.041; C -1.803 1.010 2.061; C -2.623 -0.025 1.279; C -1.707 -1.017 0.601; C -0.591 -1.566 1.307; C 0.165 -0.612 2.027; C -0.325 0.726 1.917; H -2.004 2.017 1.689; H -2.069 1.010 3.124; H -3.233 0.465 0.519; H -3.315 -0.564 1.936; H -2.181 -1.670 -0.126; H -0.225 -2.572 1.153; H 1.132 -0.860 2.444; H 0.338 1.509 2.274"}}, {"species": "HMe-amd", "name": "N,N'-dimethylacetamidine", "formula": "C4H10N2", "smiles": "CN=C(C)NC", "spin": "singlet"}], "run_times": ["search over shapes, conformers and spins, with the learned potential OrbMol-v2, 4 runs (4 to 30 atoms): 11 to 334 s each on 4 vCPUs (AMD EPYC).", "PBE0-D3(BJ) relaxations and vibrations, in the DFT code (30 atoms): 991 s on 16 vCPUs (AMD EPYC).", "single points in four functionals, with PBE0's charges and bond orders, in the DFT code, 2 runs (30 to 34 atoms): 289 to 365 s each on 16 vCPUs (AMD EPYC).", "PBE0-D3(BJ) relaxations and vibrations, in the DFT code, 2 runs (4 to 16 atoms): 7 to 44 s each on 4 vCPUs (AMD EPYC).", "single points in four functionals, with PBE0's charges and bond orders, in the DFT code, 2 runs (4 to 16 atoms): 15 to 51 s each on 4 vCPUs (AMD EPYC).", "PBE0-D3(BJ) relaxations and vibrations, in the DFT code (18 atoms): 629 s on 8 vCPUs (AMD EPYC).", "single points in four functionals, with PBE0's charges and bond orders, in the DFT code (18 atoms): 406 s on 8 vCPUs (AMD EPYC).", "PBE0 single points without and with spin–orbit coupling, in the DFT code, 2 runs (30 to 34 atoms): 15 to 20 s each on 16 vCPUs (AMD EPYC).", "CCSD(T) in a triple-zeta basis, and MP2 in a quadruple-zeta one, in the DFT code, 2 runs (30 to 34 atoms): 87 to 98 s each on one H200.", "PBE0 single points without and with spin–orbit coupling, in the DFT code, 2 runs (4 to 16 atoms): 3 to 6 s each on 4 vCPUs (AMD EPYC).", "CCSD(T) in a triple-zeta basis, and MP2 in a quadruple-zeta one, in the DFT code (4 atoms): 3 s on 4 vCPUs (AMD EPYC).", "PBE0 single points without and with spin–orbit coupling, in the DFT code (18 atoms): 17 s on 8 vCPUs (AMD EPYC).", "CCSD(T) in a triple-zeta basis, and MP2 in a quadruple-zeta one, in the DFT code (18 atoms): 347 s on 32 vCPUs (AMD EPYC).", "CCSD(T) in a triple-zeta basis, and MP2 in a quadruple-zeta one, in the DFT code (16 atoms): 42 s on 16 vCPUs (AMD EPYC).", "search for the saddle point, with the learned potential OrbMol-v2 (34 atoms): 692 s on 4 vCPUs (AMD EPYC).", "PBE0-D3(BJ) saddle search and vibrations, in the DFT code (34 atoms): 305 s on 16 vCPUs (AMD EPYC)."]}